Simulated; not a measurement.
{"formula": "ZrRhPtIn", "space_group": "I-4m2", "property": "orbital make-up of the electronic states", "method": {"name": "r²SCAN, with Löwdin's projections of the states", "program": "our DFT code", "known_error": "In our tests on 61 crystals, our DFT code and VASP agreed within 0.05 eV on a centre and 1 point on a share nine times in ten, but another choice of orbitals often changes a share by 10 to 60% of itself, and typically moves a centre by 0.1 eV, or by 0.3 for an early metal's d and 0.7 for a metal's p."}, "notes": ["Our DFT code projects the states on free atoms' orbitals, made orthogonal by Löwdin's method, and our own script averages over energy, so counts and shares are approximate.", "A shell's centre is the mean energy of the middle 80% of its filled states, over all its element's atoms, and its marks are the means around their 10% and 90% points. Its count includes its share of the bonds, so a formally empty shell has one too.", "Energies are from the Fermi level, and states are counted down to −12 eV, or −17 for Zr 4d, In 5s and In 5p. A shell may have gaps between its marks, so its centre is a mean and needn't be a level. Weight in a distant band can pull a mark far out, and the centre too.", "Densities of states are of both spins, and are converged to about 5%, except beside narrow peaks and in dips. Those at the Fermi level are averaged over about 0.1 eV, so beside a steep edge they take in its tail.", "The rest of the states lies in shells that aren't named, such as most elements' outer s, or in no orbital, as between the atoms. Most metals' empty p shells aren't projected on, so their neighbours' counts and shares take in part of that weight.", "These states are calculated without spin–orbit coupling, which would split In 5p and Pt 5d."], "values": {"filled_shells": {"Zr 4d": {"electrons_per_atom": 2.9, "centre_eV": -3.23, "lower_mark_eV": -6.2, "upper_mark_eV": -0.7}, "Rh 4d": {"electrons_per_atom": 8.4, "centre_eV": -2.83, "lower_mark_eV": -4.8, "upper_mark_eV": -1.6}, "Pt 5d": {"electrons_per_atom": 8.9, "centre_eV": -4.14, "lower_mark_eV": -5.3, "upper_mark_eV": -2.3}, "In 5s": {"electrons_per_atom": 1.1, "centre_eV": -6.94, "lower_mark_eV": -8.7, "upper_mark_eV": -2.2}, "In 5p": {"electrons_per_atom": 2.3, "centre_eV": -3.74, "lower_mark_eV": -6.3, "upper_mark_eV": -0.9}}, "states_at_the_fermi_level_per_eV_per_atom": 0.17, "mean_states_per_eV_per_atom_in_ranges_from_the_fermi_level": {"−1.5 to 0 eV": 0.35, "−0.3 to 0 eV": 0.27, "0 to 0.3 eV": 0.5, "0 to 1.5 eV": 0.58}, "shares_at_the_fermi_level_percent": {"Rh 4d": 29, "Zr 4d": 28, "In 5p": 19, "Pt 5d": 16, "In 5s": 1, "the rest": 8}, "states_at_the_fermi_level_per_eV_per_atom_of_its_element": {"Zr 4d": 0.19, "Rh 4d": 0.2, "Pt 5d": 0.11, "In 5s": 0.004, "In 5p": 0.13}}, "structure": {"cell": {"a": 4.252, "c": 7.645}, "sites": [["Zr", "2a", 0, 0, 0], ["Rh", "2c", 0, 0.5, 0.25], ["Pt", "2d", 0, 0.5, 0.75], ["In", "2b", 0, 0, 0.5]], "relaxed_in": "r²SCAN", "starting_structure": "a calculated one from the Alexandria database"}, "ground_state": {"method": "r²SCAN", "program": "our DFT code", "energy_above_hull_meV_per_atom": 38, "magnetic_order": "none"}, "notes_on_the_results": {"notes": ["Within 1.5 eV of the Fermi level the density of states, per eV and atom and averaged over about 0.1 eV, is highest (1.54) at +0.35 eV. It stays above half of that from +0.23 to +0.53 eV. Within 1.5 eV of the Fermi level it is lowest (0.15) at +0.05 eV."]}, "run_times": {"this_property": ["Our DFT code, r²SCAN single point with density of states (4 atoms, 10×10×10 k-mesh, 18×18×18 k-mesh for the density of states): 47 s on 4 vCPUs (AMD EPYC)."]}}